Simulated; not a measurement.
{"formula": "Ga4SiO8", "space_group": "C2/m", "property": "point defect", "of": {"defect": "F on O's site", "site": ["O", "4i", 0.1523, 0, 0.2066]}, "method": {"name": "HSE06 supercell at one k-point, with the atoms held where r²SCAN left them after a search in PBEsol, and corrected for its size", "program": "VASP 6.6.1, with our DFT code for the band gap and the permittivities, and pydefect 0.10.1 for the correction"}, "notes": ["Only the nearest neighbours are listed, so longer bonds may be left out.", "The remaining notes are on the crystal's structure and ground state.", "The gap in r²SCAN is typically 20 to 30% too narrow, by our tests."], "caution": "Some of these results are doubtful; see the notes after them.", "values": {"host_band_gap_eV": 4.59, "stable_charges": [1, 0], "transition_levels": [{"charges": "+1/0", "above_valence_band_eV": 4.55, "below_conduction_band_eV": 0.04, "kind": "shallow donor"}]}, "structure": {"cell": {"a": 12.291, "b": 2.942, "c": 9.311, "beta": 126.2}, "sites": [["Ga", "4i", 0.2435, 0, 0.6434], ["Ga", "4i", 0.461, 0, 0.2774], ["Si", "2a", 0, 0, 0], ["O", "4i", 0.1156, 0, 0.7031], ["O", "4i", 0.1523, 0, 0.2066], ["O", "4i", 0.3544, 0, 0.5367], ["O", "4i", 0.4447, 0, 0.0681]], "relaxed_in": "r²SCAN", "starting_structure": "a calculated one from the Alexandria database"}, "ground_state": {"method": "r²SCAN", "program": "our DFT code", "energy_above_hull_meV_per_atom": 65, "magnetic_order": "none"}, "notes_on_the_results": {"notes": ["Charges from +1 to −1 were calculated, in a supercell of 78 atoms whose images lie 9.6 Å apart. There, at one mean-value k-point, away from Γ, VASP relaxed twelve defect structures with PBEsol, and then, with r²SCAN, the best at each charge that the defect held. A relaxation stops, often at its first step in the second functional, once it is predicted to gain under 4 meV more in the first or 8 meV in the second, and that gain is counted. One that runs out of steps may have up to 50 meV left. The size correction (after Kumagai and Oba) uses a static permittivity of 8.8 to 12.5 by axis. Of three sites it is on the one that is lowest at a charge of +1, by 0.20 and 0.53 eV in PBEsol. Its other charges were started only there, and on another site its levels may differ. Of the four sites that O has, only three were calculated.", "VASP then ran HSE06 on two of the defect's structures and on the perfect cell, with the atoms held. Those are the states that were stable in r²SCAN or might become so, and the hybrid hasn't tested any other charge. The valence-band top is the perfect cell's highest level, moved by r²SCAN's step from its k-point to the true top, and the gap of 4.6 eV is HSE06's by our DFT code.", "As the Fermi level rises through the gap, the defect's charge goes from +1 to 0. (+1/0) is shallow: no deeper state of its electron was found, and a hydrogen-like model with a calculated band mass of 0.32 free-electron masses binds it by roughly 0.04 eV. No negative state was found to be stable in the gap.", "Counting from the valence-band top, the study from r²SCAN's energies, in the same gap, has (+1/0) shallow, about 0.04 eV from the conduction-band bottom by a hydrogen-like model.", "At a charge of +1, it has 1 Si at 1.86 Å and 2 Ga at 2.05 Å, where O had 1 Si at 1.72 Å and 2 Ga at 1.91 Å.", "In HSE06 some of the charge is in a band at a charge of 0, so that state is left out.", "At a charge of −1 the extra electrons spread widely from each of the search's usual starting structures that settled in PBEsol, whose conduction band lies too low. So four distorted starting structures were relaxed again at a k-point where that band lies 0.95 eV higher. None gave a settled structure with those electrons localised in the gap. A DX centre isn't ruled out.", "These further numbers aren't settled. A state at a charge of 0 isn't counted, since some of the charge is in a band. If it is counted, then by HSE06's own states, at +1 and 0, (+1/0) lies 0.36 eV inside the conduction band. The energy of so spread an electron depends on the cell. At its one k-point, the perfect crystal's lowest empty level lies 0.74 eV above the conduction-band bottom, and the electron gains up to 0.16 eV by exchange with itself.", "A shallow level's depth isn't the hybrid's own, since the model takes its mass and permittivity from the study in r²SCAN. HSE06 often makes so wide a gap too narrow, by a few tenths of an eV or, in the widest, by over 2 eV, so levels may lie further from one edge or both than is given, and one just inside the true gap may be missed."], "on_the_method": {"known_error": "Twenty donors' levels were 0.13 eV from measured ones on average, but the eight deeper than 0.1 eV were 0.3 off and the worst 1.2."}}, "run_times": {"this_property": ["Our DFT code, r²SCAN single point (13 atoms, 81 k-points): 6 s on 4 vCPUs (AMD EPYC).", "Our DFT code, HSE06 single point with band energies (13 atoms, 48 k-points, bands at 1 k-point): 34 s on 16 vCPUs (AMD EPYC).", "Our DFT code, r²SCAN single point with band energies (13 atoms, 144 k-points, bands at 4 k-points): 9 s on 4 vCPUs (AMD EPYC).", "Our DFT code, r²SCAN DFPT Γ-point phonons, permittivity and Born charges with their ground state (13 atoms, 81 k-points, further k-points of its own for the field's response): 24 s on 16 vCPUs (AMD EPYC).", "pydefect, finite-size charge corrections, 13 runs: 2 to 3 s each on 4 vCPUs (AMD EPYC), summing to 29 s.", "Its runs, timed or not, include those on the perfect crystal, and the semilocal search for the defect's structures."]}}